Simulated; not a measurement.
{"formula": "GeO2N", "space_group": "P2/m", "property": "band gap", "method": {"name": "HSE06, without phonons or spin–orbit coupling, but for the values that name the coupling", "program": "dft", "known_error": "In our tests on crystals other than halides to which it gave 4 to 6 eV, HSE06 missed 14 measured band gaps by 0.4 eV on average, nearly always too narrow, and 28 edges of absorption by as much, either way."}, "notes": ["Coordinates of k are in the reciprocal axes of the conventional cell."], "structure": {"cell": {"a": 3.751, "b": 3.029, "c": 9.161, "beta": 98.62}, "sites": [["Ge", "2m", 0.2032, 0, 0.3742], ["O", "2m", 0.2785, 0, 0.5777], ["O", "2n", 0.1691, 0.5, 0.2759], ["N", "2m", 0.4247, 0, 0.9441]], "relaxed_in": "r²SCAN+rVV10", "starting_structure": "a calculated one from the Alexandria database"}, "values": {"band_gap_eV": 5.21, "gap_type": "direct", "valence_top_at": "zone-boundary point k = (0, 0, 0.5)", "conduction_bottom_at": "zone-boundary point k = (0, 0, 0.5)", "least_direct_gap_eV": 5.21, "band_gap_with_spin_orbit_eV": 5.21}, "ground_state": {"method": "r²SCAN+rVV10", "program": "dft", "energy_above_hull_meV_per_atom": 150, "band_gap_eV": 3.94, "magnetic_order": "none"}, "notes_on_the_results": {"notes": ["Spin–orbit coupling doesn't change the gap in r²SCAN on this structure, and so is taken not to change HSE06's.", "The remaining notes are on the crystal's structure and ground state.", "The crystal's relaxation began in space group P-1 with 8 atoms in the primitive cell, and ended within 0.03 Å of the higher symmetry of space group P2/m."]}, "run_times": {"this_property": ["HSE06 single point with band energies (8 atoms, 50 k-points, bands at 7 k-points): 6 s on 16 vCPUs (AMD EPYC).", "r²SCAN single point, 2 runs (8 atoms): 5 s (80 k-points) and 15 s (360 k-points) on 4 vCPUs (Intel Xeon).", "r²SCAN single point with band energies (8 atoms, 80 k-points, bands at 296 k-points): 4 s on 16 vCPUs (AMD EPYC).", "r²SCAN single point with band energies, 2 runs (8 atoms, 80 k-points): 6 s (bands at 42 k-points) and 6 s (bands at 34 k-points) on 4 vCPUs (Intel Xeon).", "r²SCAN+SOC single point with band energies (8 atoms, 80 k-points, with a search for the band edges over many further k-points): 7 s on 16 vCPUs (Intel Xeon).", "Together these used 6.7 vCPU-minutes.", "Of these, the runs added for a study of the band edges with spin–orbit coupling (methods run: r²SCAN, r²SCAN+SOC) used 5.1 vCPU-minutes.", "A calculation may also rest on runs that weren't added for it."]}}